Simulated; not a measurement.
{"formula": "Cs4CuAgP2", "space_group": "C2/m", "property": "electric field gradients and quadrupole couplings", "method": {"name": "r²SCAN+rVV10", "program": "dft", "known_error": "In our tests on 74 crystals, 83 quadrupole couplings of various elements lay typically 10% from the measured ones, and within 25% four times in five, though small ones can be far off."}, "notes": ["The gradients are for atoms at rest. Vzz is the tensor's principal value of largest size. A coupling is the size of eQVzz/h, for the isotope's tabulated quadrupole moment Q (Stone, IAEA, INDC(NDS)-0833, 2021)."], "caution": "The crystal's structure or ground state is in some doubt; see the notes after the results.", "values": {"sites": {"Cs": {"Vzz_1e21_V_per_m2": -7.54, "asymmetry": 0.18, "isotope": "133Cs", "quadrupole_coupling_size_MHz": 0.626, "highest_NQR_line_MHz": 0.134}, "Cu": {"Vzz_1e21_V_per_m2": -10.3, "asymmetry": 0.12, "Vzz_axis": "towards a neighbouring P", "isotope": "63Cu", "quadrupole_coupling_size_MHz": 54.6, "highest_NQR_line_MHz": 27.4}, "Ag": {"Vzz_1e21_V_per_m2": -24.5, "asymmetry": 0.04}, "P": {"Vzz_1e21_V_per_m2": 2.51, "asymmetry": 0.19}}}, "structure": {"cell": {"a": 7.687, "b": 10.932, "c": 6.252, "beta": 91.08}, "sites": [["Cs", "8j", 0.1474, 0.3304, 0.2505], ["Cu", "2a", 0, 0, 0], ["Ag", "2c", 0, 0, 0.5], ["P", "4i", 0.2244, 0, 0.2304]], "relaxed_in": "r²SCAN+rVV10", "starting_structure": "a calculated one from the Open Quantum Materials Database"}, "ground_state": {"method": "r²SCAN+rVV10", "program": "dft", "energy_above_hull_meV_per_atom": 2, "magnetic_order": "none"}, "notes_on_the_results": {"notes": ["By Löwdin's projections, Cu's d orbitals hold 9.74 electrons, and dxy + dx²−y² − (dxz + dyz)/2 − dz² is +0.14, with z along the axis of Vzz. These counts move charge from anions to cations, so they compare only between sites with like neighbours, and to about 0.03 electron. A positive imbalance makes Vzz more positive, but uneven p orbitals, which aren't counted, often outweigh it.", "The remaining notes are on the crystal's structure and ground state.", "At its size, the gap in r²SCAN+rVV10 is typically 20 to 40% too narrow, by our tests, and can be under half the real one."]}, "run_times": {"this_property": ["r²SCAN+rVV10 single point with electric field gradients (8 atoms, 150 k-points): 32 s on 4 vCPUs (Intel Xeon).", "r²SCAN+rVV10 single point (8 atoms, 150 k-points): 38 s on 4 vCPUs (Intel Xeon).", "Together these used 4.7 vCPU-minutes."]}}